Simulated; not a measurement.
{"step": "HCOOH* → CHOH* + O*", "covered_by": "CH2CHCH2*, 3 in the cell, or 2.9 a nm²", "face": "Ru(0001)", "about": "Part of a network of reactions for the thermal atomic layer deposition of Ru on itself. The slab was cut from the crystal at rev-vdW-DF2's lattice (a = 2.711, c = 4.276 Å), and is 6.4 Å thick, with its lowest 50% of atoms held. In rev-vdW-DF2's tests of this slab with Cl, CO and an adatom, a finer k-mesh than the energies' moved an energy of adsorption by up to 0.01 eV (0.5%), a wider cell (where the site was the same) by 0.01 eV (0.6%), and more held layers by 0.07 eV (3.3%), where the percentages are of those energies' mean size.", "method": "Plane-wave PAW DFT in our DFT code. rev-vdW-DF2 made the structures and vibrations, from starts that learned potentials proposed, and r²SCAN+rVV10, optB88-vdW and RPBE are single points on those structures. optB88-vdW is close kin to rev-vdW-DF2, so their agreement shows little. RPBE has no dispersion, so it binds large fragments too weakly, to the slab and to each other. A star marks what is adsorbed. Energies are electronic, with no zero-point energy unless they say so. PET-MAD ran with D3 dispersion. The slab is Ru64, with its lowest 32 atoms held, in a cell of 1.02 nm² by 22.5 Å, with a dipole correction. Its k-mesh is 2×2 shifted for structures and 3×3 shifted for energies, which are extrapolated from a Gaussian smearing of 0.2 eV. Each energy had a search for lower electronic states. rev-vdW-DF2's also tested for a magnet, and the other methods have spin only where it found one. In a bond or a structure the slab's atoms are marked (s) and the layer's (l), and z is from the slab's highest atom under the layer alone. Atoms count as bonded within 1.22 times the sum of their covalent radii plus 0.1 Å, and hollows of different stacking aren't told apart. Wavenumbers are with the slab held still, so by the reduced mass the stretch of a bond to one of its atoms is too low, by up to about half where that atom is much the lighter. The layer is held still too, so the stretch of a heavy atom's bond to one of its light atoms can be several times too low. The layer's copies are spectators, and whatever the equation names is added to them. Every structure has that same count, which stay whole on the slab but are arranged anew, and its energy is taken against the layer alone, as its own search arranged it, which needn't be the lowest way. What is added can squeeze the spectators into the rest of a small cell, which can cost more than on a wide face at this coverage. Only a metal atom that is added, bare or in a complex, may bond to spectators, and not if one of its ligands is their like. Any other bond to one counts as another species, and so as another step. Whether such a layer would form, or last at a process's temperature, isn't tested here. Each reactant and product is at its lowest found, in a cell of its own with the whole layer.", "the_layer_alone_in_rev-vdW-DF2": {"copies_by_their_bonds": {"C to 1 Ru (×3)": 2, "C to 1 Ru; C to 2 Ru (×2)": 1}}, "search": "The learned potential PET-MAD began 18 scans and 40 guesses with the bonds half made, tried tops in 112 further arrangements of the spectators, and refined the lowest. DFT tried 3 of its lowest paths, and a lower one may exist. Moves between sites, of the spectators too, are taken to be faster than the step.", "known_errors": ["Against 15 barriers of small molecules on Ru, Rh, Ir and NiAl, derived from measurements (three are those of functionals that match molecular beams, one of them RPBE), the mean absolute error was 0.41 eV (46% of the mean size) in rev-vdW-DF2, 0.50 (55%) in r²SCAN+rVV10, 0.35 (39%) in optB88-vdW and 0.16 (18%) in RPBE. On average rev-vdW-DF2 put the 7 from the gas 0.56 eV (77%) too low, the 5 splittings on the surface 0.29 eV (31%) too low and the 3 recombinations 0.28 eV (22%) too high. In rev-vdW-DF2, 29 differences between them of over 0.2 eV (0.87 on average) were 58% off, and 86% had the right sign. So rev-vdW-DF2 missed our pass mark (0.2 eV and 25%, with differences under 50% off and 85% right in sign). RPBE met it. Trends between faces are barely tested. No measured case had a halogen, a precursor or a large ligand, or was on Mo or a silicide.", "That check is of clean faces. Among spectators only two values were checked, water's binding among O on Ru and CO's barrier to burning among O on Rh (with 0.44 of a layer, against the measured 0.5), and the mean absolute error was 0.18 eV (20% of the mean size) in rev-vdW-DF2, 0.33 (37%) in r²SCAN+rVV10, 0.18 (21%) in optB88-vdW and 0.27 (30%) in RPBE. These are too few for a pass.", "A lower arrangement may exist. A fragment that is no step's reactant has seldom had such a start.", "Of 161 random states and tops on covered faces, a search twice as long from another seed found one lower by over 0.1 eV for 29 (18%), by 1.12 eV at most, and only a higher one for 25. It found one for 1 of the 2 that had none.", "In 14 random cases with no spin in the narrower cells, VASP's r²SCAN+rVV10 gave the saddles' heights over their two ends within 0.008 eV of this program's on average (1.0% of their mean size), and 0.04 eV at worst."], "outcome": "The top is a saddle that was converged on DFT's forces, with a negative curvature along its mode. DFT relaxations from its two sides gave the structures before and after it. Those could stop at 0.05 eV/Å, so either may be a shelf and no true minimum.", "top_above_the_reactants_eV": {"covered": {"rev-vdW-DF2": 0.64, "r²SCAN+rVV10": 0.7, "optB88-vdW": 0.72, "RPBE": 1.02, "range": "0.38 eV, 49% of their mean size (0.08 eV without RPBE)"}, "clean": {"rev-vdW-DF2": 0.59, "r²SCAN+rVV10": 0.55, "optB88-vdW": 0.63, "RPBE": 0.9}}, "top_above_the_free_molecule_eV": {"covered": {"rev-vdW-DF2": -0.15, "r²SCAN+rVV10": -0.27, "optB88-vdW": -0.17, "RPBE": 1.06, "range": "1.33 eV, 322% of their mean size (0.12 eV without RPBE)", "signs": "differ, but only by RPBE's"}, "clean": {"rev-vdW-DF2": -0.25, "r²SCAN+rVV10": -0.47, "optB88-vdW": -0.23, "RPBE": 0.72}}, "top_above_the_products_eV": {"covered": {"rev-vdW-DF2": 1.02, "r²SCAN+rVV10": 1.17, "optB88-vdW": 1.03, "RPBE": 0.97, "range": "0.20 eV, 19% of their mean size (0.15 eV without RPBE)"}, "clean": {"rev-vdW-DF2": 1.2, "r²SCAN+rVV10": 1.31, "optB88-vdW": 1.19, "RPBE": 1.06}}, "reaction_energy_eV": {"covered": {"rev-vdW-DF2": -0.38, "r²SCAN+rVV10": -0.47, "optB88-vdW": -0.31, "RPBE": 0.05, "range": "0.52 eV, 172% of their mean size (0.16 eV without RPBE)", "signs": "differ, but only by RPBE's"}, "clean": {"rev-vdW-DF2": -0.61, "r²SCAN+rVV10": -0.76, "optB88-vdW": -0.56, "RPBE": -0.15}}, "rise_of_the_top_from_the_clean_face_eV": {"rev-vdW-DF2": 0.11, "r²SCAN+rVV10": 0.2, "optB88-vdW": 0.06, "RPBE": 0.34, "range": "0.28 eV, 158% of their mean size (0.14 eV without RPBE)", "signs": "agree"}, "rates": {"about": "By transition-state theory, at kT/h over the highest in free energy of the top and the two sides, with no tunnelling, diffusion or count of equivalent paths. Where two fragments meet, a constant is per site, and is to be multiplied by both coverages. The adsorbate's atoms vibrate harmonically on a rigid slab, with imaginary modes and those under 50 cm⁻¹ raised to that, which understates the entropy of what is loosely bound. They leave out the layer's own vibrations and the entropy of its arrangements.", "°C": [200, 300, 400], "forward": {"rev-vdW-DF2_zero_point_change_to_the_top_eV": -0.03, "rev-vdW-DF2_prefactor_over_the_top_at_300_°C_per_s": "1.7e+12", "log10_rate_constant_per_s": {"rev-vdW-DF2": [5.7, 6.8, 7.7], "r²SCAN+rVV10": [5.1, 6.3, 7.3], "optB88-vdW": [4.8, 6.1, 7.1], "RPBE": [1.7, 3.6, 4.9], "range": [4.0, 3.2, 2.8], "range_without_RPBE": [0.9, 0.7, 0.6]}}, "backward": {"rev-vdW-DF2_zero_point_change_to_the_top_eV": 0.0, "rev-vdW-DF2_prefactor_over_the_top_at_300_°C_per_s": "1.8e+13", "log10_rate_constant_per_s": {"rev-vdW-DF2": [2.3, 4.2, 5.6], "r²SCAN+rVV10": [0.7, 3.0, 4.5], "optB88-vdW": [2.2, 4.1, 5.5], "RPBE": [2.9, 4.7, 6.0], "range": [2.2, 1.7, 1.5], "range_without_RPBE": [1.6, 1.2, 1.1]}}, "from_the_gas": {"about": "Of an ideal gas that is trapped at every collision, and then either leaves or takes this step, on 15 sites a nm². It assumes a free way to where the path begins, which may be a ready hole in the layer, so the real chance may be orders of magnitude lower.", "collisions_per_site_and_s_at_10_Pa": [12000.0, 11000.0, 10000.0], "log10_chance_per_collision_if_the_way_in_is_free": {"rev-vdW-DF2": [-2.9, -3.1, -3.2], "r²SCAN+rVV10": [-1.6, -2.0, -2.3], "optB88-vdW": [-2.6, -2.8, -3.0], "RPBE": [-15.7, -13.7, -12.2], "range": [14.1, 11.7, 9.9], "range_without_RPBE": [1.3, 1.1, 0.9]}}}, "in_rev-vdW-DF2": {"apart": {"HCOOH*": "O to 1 Ru", "CHOH*": "C to 2 Ru; O to 1 Ru", "O*": "O to 3 Ru"}, "along_the_path": {"before": {"eV_against_the_top_on_the_structures_mesh": -0.53, "parting_O1–C2_Å": 1.41, "bonded": "O to 2 Ru; C to 1 Ru"}, "top": {"eV_against_the_top_on_the_structures_mesh": 0.0, "parting_O1–C2_Å": 1.93, "bonded": "O to 2 Ru; C to 1 Ru"}, "after": {"eV_against_the_top_on_the_structures_mesh": -0.87, "parting_O1–C2_Å": 3.04, "bonded": "O to 3 Ru; C to 1 Ru"}}, "at_the_top": {"bonds_to_the_slab_Å": {"O1–Ru(s)": [2.05, 2.07], "C2–Ru(s)": [2.07]}, "own_bonds_Å": {"C2–H3": 1.1, "C2–O4": 1.34, "O4–H5": 1.0}, "bader_charge_e": -0.83, "bader_charges_e": {"O1": -0.85, "C2": 0.55, "H3": 0.04, "O4": -1.08, "H5": 0.52}, "work_function_eV": {"the_layer_alone": 3.92, "with_it": 4.21}, "wavenumbers_cm-1": "426i 101 129 245 266 364 467 478 588 966 1146 1163 1356 2974 3178", "to_the_nearest_spectators_Å": ["O1–H(l) 2.55", "H3–H(l) 2.56", "O1–H(l) 2.60"], "structure_Å": "O1 0.00 0.00 1.49; C2 1.63 0.92 1.95; H3 1.08 1.67 2.55; O4 2.26 0.10 2.80; H5 2.80 -0.53 2.25; Ru(s) 0.95 -1.03 -0.03; Ru(s) -0.39 1.26 -0.09; Ru(s) 2.27 1.27 0.01; H(l) -0.65 -2.27 2.45; H(l) -1.13 2.94 2.60; H(l) -2.33 0.58 2.50"}}, "doubts": ["The barrier to getting through the layer from the gas has no estimate here, and may be what limits this step.", "Some of these results are doubtful; see the notes after them."], "notes_on_the_results": {"doubts": ["In rev-vdW-DF2 4 of 5 starts of CHOH* didn't stay as they were. The lowest of those became COH* + H*, 1.01 eV below the given state, which may be short-lived.", "In rev-vdW-DF2 1 of 4 starts of CHOH* on the clean face didn't stay as they were. The lowest of those became COH* + H*, 0.90 eV below the given state, which may be short-lived."]}, "run_times": ["a search for a fragment's layers with the learned potential PET-MAD (136 atoms): 3,846 s on 16 vCPUs (AMD EPYC).", "anneals by molecular dynamics, and relaxations with a learned potential, and not DFT (88 atoms): 125 s on one shared H100.", "relaxations with a learned potential, and not DFT (88 atoms): 2 s on one shared H100.", "rev-vdW-DF2 relaxation of a slab in our DFT code, 4 runs (88 atoms): 64 to 194 s each on 16 vCPUs (AMD EPYC).", "rev-vdW-DF2 single point on a slab in our DFT code, with a search for lower electronic states, 4 runs (88 to 93 atoms): 33 to 490 s each on 16 vCPUs (AMD EPYC).", "a search for a fragment's poses with the learned potential PET-MAD (69 atoms): 489 s on 16 vCPUs (AMD EPYC).", "a search for a step's saddles with the learned potential PET-MAD, 2 runs (69 to 93 atoms): 1,108 to 1,156 s each on 16 vCPUs (AMD EPYC).", "a search for a fragment's poses among spectators with the learned potential PET-MAD (93 atoms): 339 s on 16 vCPUs (AMD EPYC).", "rev-vdW-DF2 search for a saddle and its ends in our DFT code, with the learned potential PET-MAD choosing the steps (93 atoms): 2,713 s on 16 vCPUs (Intel Xeon).", "r²SCAN+rVV10 single point on a slab in our DFT code, with a search for lower electronic states, 2 runs (88 to 93 atoms): 135 to 179 s each on 16 vCPUs (AMD EPYC, Intel Xeon).", "optB88-vdW single point on a slab in our DFT code, with a search for lower electronic states, 2 runs (88 to 93 atoms): 72 to 106 s each on 16 vCPUs (Intel Xeon).", "RPBE single point on a slab in our DFT code, with a search for lower electronic states, 2 runs (88 to 93 atoms): 60 to 78 s each on 16 vCPUs (Intel Xeon).", "rev-vdW-DF2 force constants of an adsorbate by finite differences in our DFT code (93 atoms): 371 s on 16 vCPUs (AMD EPYC)."]}